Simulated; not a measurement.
{"formula": "Ca2Sc2Bi2S", "space_group": "I4/mmm", "property": "magnetic ground state among collinear orders", "method": {"name": "r²SCAN+rVV10", "program": "dft", "known_error": "On metals with no moment on V to Ni or in an f shell in our tests, it told rightly whether a magnet has a net moment or is an antiferromagnet in 4 of 7, gave moments to 7 of 18 that have no magnetic order, and made weak magnets' moments several times too large. Its competing phases and elements may have used any of our builds. Put on one zero, their energies agreed within 0.13 meV per atom in nine of ten, but about one magnetic run in fifty ended in another state."}, "notes": ["The moments are spins alone, and a site's is that within a sphere whose radius is about 0.4 of its atom's shortest bond.", "The values with spin–orbit coupling rest on a further run, with no atom moved and the spins started along c. All the others leave it out.", "The polarisation is averaged over about 0.1 eV."], "caution": "Some of these results are doubtful; see the notes after them.", "structure": {"cell": {"a": 4.837, "c": 16.301}, "sites": [["Ca", "4e", 0, 0, 0.1708], ["Sc", "4c", 0, 0.5, 0], ["Bi", "4e", 0, 0, 0.3684], ["S", "2a", 0, 0, 0]], "relaxed_in": "r²SCAN+rVV10", "starting_structure": "a calculated one from the Alexandria database"}, "values": {"magnetic_order": "ferromagnetic", "kind_of_order_is_decided_in_this_method": false, "net_moment_μB_per_formula_unit": 1.1, "magnetisation_T": 0.067, "site_moments_μB": {"Ca": 0.04, "Sc": 0.23}, "spin_polarisation_at_fermi_level_percent": 36, "with_spin_orbit": {"sizes_of_spin_moments_μB": {"Sc": 0.25}, "net_spin_moment_μB_per_formula_unit": 1.19}, "without_it_on_the_same_k_points": {"sizes_of_spin_moments_μB": {"Sc": 0.25}, "net_spin_moment_μB_per_formula_unit": 1.19}, "list_of_orders": [{"order": "parallel spins", "energy_meV_per_magnetic_atom": 0}, {"order": "spins opposed in all of the Sc–Sc pairs at 8.15 Å", "energy_meV_per_magnetic_atom": 0.9}, {"order": "no moments", "energy_meV_per_magnetic_atom": 8.2}]}, "ground_state": {"method": "r²SCAN+rVV10", "program": "dft", "energy_above_hull_meV_per_atom": 90}, "notes_on_the_results": {"notes": ["By their coarse meshes of k-points, the list's energies can be several meV off.", "The magnetic order is undecided, since the lowest states are too close to rank with confidence. One of them has opposed spins and no net moment, and the values are for another. The pairs that S bridges at over 140° are Sc–S–Sc at 4.84 Å (180°). DFT often gives a metal weak moments that the real one lacks, so this one's may not be real.", "This is the lowest state found from seven collinear starts. The list's distances and energies, per Sc, are from rougher runs with fewer k-points, on the structure relaxed from parallel spins. With the two compared states relaxed and with the full k-points, the best other state lies 0.6 meV per Sc higher."]}}